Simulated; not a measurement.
{"formula": "PdSnTe", "space_group": "Pca2_1", "property": "band gap", "method": {"name": "HSE06, without phonons or spin–orbit coupling, but for the values that name the coupling", "program": "dft", "known_error": "In our tests HSE06 closed several narrow gaps, of up to 0.3 eV, and an optical one of 0.75 eV. A zero can also be false where the real crystal has a lower symmetry."}, "notes": ["The calculation keeps the crystal's symmetry, so it could miss a gap that needs orbitals or charges to order, or atoms to pair."], "values": {"band_gap_eV": 0.0, "band_gap_with_spin_orbit_eV": 0.0}, "structure": {"cell": {"a": 6.568, "b": 6.582, "c": 6.558}, "sites": [["Pd", "4a", 0.0048, 0.2461, 0], ["Sn", "4a", 0.1276, 0.1202, 0.3708], ["Te", "4a", 0.1281, 0.6293, 0.1264]], "relaxed_in": "r²SCAN", "starting_structure": "a calculated one from the Alexandria database"}, "ground_state": {"method": "r²SCAN", "program": "dft", "energy_above_hull_meV_per_atom": 20, "band_gap_eV": 0.0, "band_gap_with_spin_orbit_eV": 0.0, "magnetic_order": "none"}, "notes_on_the_results": {"notes": ["The valence and conduction bands overlap, by at least 0.52 eV.", "When HSE06 is made self-consistent with spin–orbit coupling, any gap is still under 0.05 eV.", "The remaining notes are on the crystal's structure and ground state.", "The crystal lies 20 meV per atom above another structure of this formula, one from the Materials Project in space group Pbca."]}, "run_times": {"this_property": ["HSE06 single point with band energies (12 atoms, 54 k-points, bands at 11 k-points): 1.7 min on 16 vCPUs (Intel Xeon).", "HSE06 single point (12 atoms, 54 k-points): 43 s on 16 vCPUs (Intel Xeon).", "HSE06+SOC single point with band energies (12 atoms, 54 k-points, bands at 2 k-points): 5.6 min on 16 vCPUs (AMD EPYC).", "Together these used 2.1 vCPU-hours."]}}